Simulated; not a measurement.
{"formula": "TlAlBr4", "space_group": "P2/c", "property": "infrared spectrum", "method": {"name": "r²SCAN+rVV10, from the harmonic vibrations at Γ and the Born charges, with the response to a field in r²SCAN", "program": "dft", "known_error": "In our tests of r²SCAN on 200 measured infrared and Raman lines of 41 crystals, half of the frequencies were within 1.6% and nine in ten within 7%, soft ones worst, but no intensity was compared with a measurement."}, "notes": ["By symmetry, the optical modes are 17Ag + 19Bg, seen in Raman spectra alone; and 16Au + 17Bu, seen in infrared spectra alone.", "Only a few kinds of bond are examined in naming a mode's motion, so it may also stretch others.", "The lines are at their harmonic, transverse frequencies. Stability away from Γ wasn't calculated. Intensities are areas, averaged over directions and for a mole of the formula as it's written. A relative one has the largest as 100, and is null where symmetry forbids the line. Brackets give the direction of the field that is absorbed. Only the main shares of the kinetic energy are given.", "The values leave out spin–orbit coupling.", "The remaining notes are on the crystal's structure and ground state.", "Without spin–orbit coupling, the gap in r²SCAN+rVV10 of a halide of Tl or Pb is typically about 10% too narrow.", "With spin–orbit coupling a gap in r²SCAN+rVV10 is usually too narrow, so it needn't be nearer the real one than the gap without."], "caution": "Some of these results are doubtful; see the notes after them.", "structure": {"cell": {"a": 8.583, "b": 7.377, "c": 13.104, "beta": 106.31}, "sites": [["Tl", "2e", 0, 0.1061, 0.25], ["Tl", "2f", 0.5, 0.6372, 0.25], ["Al", "4g", 0.2885, 0.2162, 0.0468], ["Br", "4g", 0.1545, 0.4264, 0.123], ["Br", "4g", 0.2019, 0.2554, 0.864], ["Br", "4g", 0.2168, 0.0704, 0.5892], ["Br", "4g", 0.436, 0.2654, 0.3933]], "relaxed_in": "r²SCAN+rVV10", "starting_structure": "a calculated one from the Materials Project"}, "values": {"infrared_active_lines": 33, "strongest_line_cm-1": 383, "its_intensity_km_per_mol": 204, "total_intensity_km_per_mol": 892, "highest_polar_longitudinal_frequency_cm-1": 425, "lines": [{"frequency_cm-1": 7, "symmetry": "Bg", "relative_intensity": null, "raman_active": true, "kinetic_energy": "Tl 82%, Br 18%"}, {"frequency_cm-1": 11, "symmetry": "Bu (⊥ b)", "relative_intensity": 0, "raman_active": false, "kinetic_energy": "Br 63%, Tl 35%"}, {"frequency_cm-1": 14, "symmetry": "Bu (⊥ b)", "relative_intensity": 2, "raman_active": false, "kinetic_energy": "Tl 63%, Br 35%"}, {"frequency_cm-1": 20, "symmetry": "Ag", "relative_intensity": null, "raman_active": true, "kinetic_energy": "Tl 51%, Br 48%"}, {"frequency_cm-1": 23, "symmetry": "Bg", "relative_intensity": null, "raman_active": true, "kinetic_energy": "Br 49%, Tl 48%"}, {"frequency_cm-1": 25, "symmetry": "Bg", "relative_intensity": null, "raman_active": true, "kinetic_energy": "Br 50%, Tl 49%"}, {"frequency_cm-1": 30, "symmetry": "Au (∥ b)", "relative_intensity": 2, "raman_active": false, "kinetic_energy": "Br 77%, Tl 20%"}, {"frequency_cm-1": 32, "symmetry": "Ag", "relative_intensity": null, "raman_active": true, "kinetic_energy": "Tl 79%, Br 20%"}, {"frequency_cm-1": 33, "symmetry": "Au (∥ b)", "relative_intensity": 0, "raman_active": false, "kinetic_energy": "Br 94%"}, {"frequency_cm-1": 37, "symmetry": "Bg", "relative_intensity": null, "raman_active": true, "kinetic_energy": "Tl 51%, Br 45%"}, {"frequency_cm-1": 38, "symmetry": "Bg", "relative_intensity": null, "raman_active": true, "kinetic_energy": "Tl 55%, Br 43%"}, {"frequency_cm-1": 38, "symmetry": "Bu (⊥ b)", "relative_intensity": 2, "raman_active": false, "kinetic_energy": "Tl 68%, Br 31%"}, {"frequency_cm-1": 38, "symmetry": "Au (∥ b)", "relative_intensity": 2, "raman_active": false, "kinetic_energy": "Tl 84%, Br 16%"}, {"frequency_cm-1": 39, "symmetry": "Ag", "relative_intensity": null, "raman_active": true, "kinetic_energy": "Br 74%, Tl 23%"}, {"frequency_cm-1": 41, "symmetry": "Bu (⊥ b)", "relative_intensity": 9, "raman_active": false, "kinetic_energy": "Br 57%, Tl 39%"}, {"frequency_cm-1": 44, "symmetry": "Au (∥ b)", "relative_intensity": 1, "raman_active": false, "kinetic_energy": "Br 79%, Tl 17%"}, {"frequency_cm-1": 48, "symmetry": "Ag", "relative_intensity": null, "raman_active": true, "kinetic_energy": "Br 87%", "motion": "shifts AlBr₄ groups"}, {"frequency_cm-1": 49, "symmetry": "Bg", "relative_intensity": null, "raman_active": true, "kinetic_energy": "Br 76%, Tl 20%"}, {"frequency_cm-1": 50, "symmetry": "Bu (⊥ b)", "relative_intensity": 2, "raman_active": false, "kinetic_energy": "Tl 67%, Br 31%"}, {"frequency_cm-1": 52, "symmetry": "Ag", "relative_intensity": null, "raman_active": true, "kinetic_energy": "Br 93%", "motion": "turns AlBr₄ groups"}, {"frequency_cm-1": 54, "symmetry": "Bg", "relative_intensity": null, "raman_active": true, "kinetic_energy": "Br 68%, Tl 30%"}, {"frequency_cm-1": 56, "symmetry": "Ag", "relative_intensity": null, "raman_active": true, "kinetic_energy": "Br 81%", "motion": "shifts AlBr₄ groups"}, {"frequency_cm-1": 57, "symmetry": "Au (∥ b)", "relative_intensity": 6, "raman_active": false, "kinetic_energy": "Br 75%, Tl 20%"}, {"frequency_cm-1": 57, "symmetry": "Bu (⊥ b)", "relative_intensity": 5, "raman_active": false, "kinetic_energy": "Br 78%, Tl 21%", "motion": "turns AlBr₄ groups"}, {"frequency_cm-1": 57, "symmetry": "Bg", "relative_intensity": null, "raman_active": true, "kinetic_energy": "Br 78%, Tl 17%", "motion": "shifts AlBr₄ groups"}, {"frequency_cm-1": 58, "symmetry": "Bu (⊥ b)", "relative_intensity": 6, "raman_active": false, "kinetic_energy": "Br 77%, Tl 18%"}, {"frequency_cm-1": 61, "symmetry": "Au (∥ b)", "relative_intensity": 2, "raman_active": false, "kinetic_energy": "Br 84%"}, {"frequency_cm-1": 62, "symmetry": "Ag", "relative_intensity": null, "raman_active": true, "kinetic_energy": "Br 91%"}, {"frequency_cm-1": 63, "symmetry": "Bg", "relative_intensity": null, "raman_active": true, "kinetic_energy": "Br 80%"}, {"frequency_cm-1": 63, "symmetry": "Bu (⊥ b)", "relative_intensity": 0, "raman_active": false, "kinetic_energy": "Br 95%", "motion": "turns AlBr₄ groups"}, {"frequency_cm-1": 64, "symmetry": "Au (∥ b)", "relative_intensity": 0, "raman_active": false, "kinetic_energy": "Br 98%", "motion": "turns AlBr₄ groups"}, {"frequency_cm-1": 69, "symmetry": "Bg", "relative_intensity": null, "raman_active": true, "kinetic_energy": "Br 74%, Tl 23%"}, {"frequency_cm-1": 70, "symmetry": "Ag", "relative_intensity": null, "raman_active": true, "kinetic_energy": "Br 84%"}, {"frequency_cm-1": 76, "symmetry": "Bu (⊥ b)", "relative_intensity": 0, "raman_active": false, "kinetic_energy": "Br 96%", "motion": "bends AlBr₄ groups"}, {"frequency_cm-1": 77, "symmetry": "Au (∥ b)", "relative_intensity": 1, "raman_active": false, "kinetic_energy": "Br 97%", "motion": "bends AlBr₄ groups"}, {"frequency_cm-1": 84, "symmetry": "Bg", "relative_intensity": null, "raman_active": true, "kinetic_energy": "Br 96%", "motion": "bends AlBr₄ groups"}, {"frequency_cm-1": 86, "symmetry": "Ag", "relative_intensity": null, "raman_active": true, "kinetic_energy": "Br 96%", "motion": "bends AlBr₄ groups"}, {"frequency_cm-1": 88, "symmetry": "Bg", "relative_intensity": null, "raman_active": true, "kinetic_energy": "Br 97%", "motion": "bends AlBr₄ groups"}, {"frequency_cm-1": 88, "symmetry": "Ag", "relative_intensity": null, "raman_active": true, "kinetic_energy": "Br 96%", "motion": "bends AlBr₄ groups"}, {"frequency_cm-1": 89, "symmetry": "Bu (⊥ b)", "relative_intensity": 0, "raman_active": false, "kinetic_energy": "Br 97%", "motion": "bends AlBr₄ groups"}, {"frequency_cm-1": 99, "symmetry": "Au (∥ b)", "relative_intensity": 0, "raman_active": false, "kinetic_energy": "Br 98%", "motion": "bends AlBr₄ groups"}, {"frequency_cm-1": 107, "symmetry": "Bu (⊥ b)", "relative_intensity": 3, "raman_active": false, "kinetic_energy": "Br 90%", "motion": "bends AlBr₄ groups"}, {"frequency_cm-1": 109, "symmetry": "Au (∥ b)", "relative_intensity": 2, "raman_active": false, "kinetic_energy": "Br 91%", "motion": "bends AlBr₄ groups"}, {"frequency_cm-1": 110, "symmetry": "Ag", "relative_intensity": null, "raman_active": true, "kinetic_energy": "Br 93%", "motion": "bends AlBr₄ groups"}, {"frequency_cm-1": 112, "symmetry": "Bg", "relative_intensity": null, "raman_active": true, "kinetic_energy": "Br 94%", "motion": "bends AlBr₄ groups"}, {"frequency_cm-1": 112, "symmetry": "Bu (⊥ b)", "relative_intensity": 1, "raman_active": false, "kinetic_energy": "Br 90%", "motion": "bends AlBr₄ groups"}, {"frequency_cm-1": 114, "symmetry": "Au (∥ b)", "relative_intensity": 0, "raman_active": false, "kinetic_energy": "Br 91%", "motion": "bends AlBr₄ groups"}, {"frequency_cm-1": 115, "symmetry": "Bg", "relative_intensity": null, "raman_active": true, "kinetic_energy": "Br 90%", "motion": "bends AlBr₄ groups"}, {"frequency_cm-1": 117, "symmetry": "Ag", "relative_intensity": null, "raman_active": true, "kinetic_energy": "Br 92%", "motion": "bends AlBr₄ groups"}, {"frequency_cm-1": 118, "symmetry": "Bg", "relative_intensity": null, "raman_active": true, "kinetic_energy": "Br 92%", "motion": "bends AlBr₄ groups"}, {"frequency_cm-1": 119, "symmetry": "Bu (⊥ b)", "relative_intensity": 6, "raman_active": false, "kinetic_energy": "Br 91%", "motion": "bends AlBr₄ groups"}, {"frequency_cm-1": 121, "symmetry": "Au (∥ b)", "relative_intensity": 3, "raman_active": false, "kinetic_energy": "Br 91%", "motion": "bends AlBr₄ groups"}, {"frequency_cm-1": 123, "symmetry": "Ag", "relative_intensity": null, "raman_active": true, "kinetic_energy": "Br 94%", "motion": "bends AlBr₄ groups"}, {"frequency_cm-1": 208, "symmetry": "Bg", "relative_intensity": null, "raman_active": true, "kinetic_energy": "Br 100%", "motion": "stretches Al–Br symmetrically"}, {"frequency_cm-1": 208, "symmetry": "Au (∥ b)", "relative_intensity": 0, "raman_active": false, "kinetic_energy": "Br 100%", "motion": "stretches Al–Br symmetrically"}, {"frequency_cm-1": 210, "symmetry": "Bu (⊥ b)", "relative_intensity": 0, "raman_active": false, "kinetic_energy": "Br 100%", "motion": "stretches Al–Br symmetrically"}, {"frequency_cm-1": 210, "symmetry": "Ag", "relative_intensity": null, "raman_active": true, "kinetic_energy": "Br 100%", "motion": "stretches Al–Br symmetrically"}, {"frequency_cm-1": 382, "symmetry": "Bg", "relative_intensity": null, "raman_active": true, "kinetic_energy": "Al 82%, Br 18%", "motion": "stretches Al–Br antisymmetrically"}, {"frequency_cm-1": 383, "symmetry": "Bu (⊥ b)", "relative_intensity": 100, "raman_active": false, "kinetic_energy": "Al 83%, Br 17%", "motion": "stretches Al–Br antisymmetrically"}, {"frequency_cm-1": 385, "symmetry": "Ag", "relative_intensity": null, "raman_active": true, "kinetic_energy": "Al 83%, Br 17%", "motion": "stretches Al–Br antisymmetrically"}, {"frequency_cm-1": 385, "symmetry": "Au (∥ b)", "relative_intensity": 75, "raman_active": false, "kinetic_energy": "Al 82%, Br 18%", "motion": "stretches Al–Br antisymmetrically"}, {"frequency_cm-1": 387, "symmetry": "Bu (⊥ b)", "relative_intensity": 70, "raman_active": false, "kinetic_energy": "Al 83%, Br 17%", "motion": "stretches Al–Br antisymmetrically"}, {"frequency_cm-1": 389, "symmetry": "Ag", "relative_intensity": null, "raman_active": true, "kinetic_energy": "Al 82%, Br 18%", "motion": "stretches Al–Br antisymmetrically"}, {"frequency_cm-1": 392, "symmetry": "Bg", "relative_intensity": null, "raman_active": true, "kinetic_energy": "Al 82%, Br 18%", "motion": "stretches Al–Br antisymmetrically"}, {"frequency_cm-1": 403, "symmetry": "Au (∥ b)", "relative_intensity": 37, "raman_active": false, "kinetic_energy": "Al 83%, Br 17%", "motion": "stretches Al–Br antisymmetrically"}, {"frequency_cm-1": 405, "symmetry": "Bu (⊥ b)", "relative_intensity": 97, "raman_active": false, "kinetic_energy": "Al 83%, Br 17%", "motion": "stretches Al–Br antisymmetrically"}, {"frequency_cm-1": 409, "symmetry": "Ag", "relative_intensity": null, "raman_active": true, "kinetic_energy": "Al 83%, Br 17%", "motion": "stretches Al–Br antisymmetrically"}, {"frequency_cm-1": 410, "symmetry": "Bg", "relative_intensity": null, "raman_active": true, "kinetic_energy": "Al 83%, Br 17%", "motion": "stretches Al–Br antisymmetrically"}, {"frequency_cm-1": 416, "symmetry": "Au (∥ b)", "relative_intensity": 0, "raman_active": false, "kinetic_energy": "Al 83%, Br 17%", "motion": "stretches Al–Br antisymmetrically"}]}, "ground_state": {"method": "r²SCAN+rVV10", "program": "dft", "energy_above_hull_meV_per_atom": 0, "magnetic_order": "none"}, "notes_on_the_results": {"notes": ["The second strongest line, at 405 cm⁻¹, is 97% as strong as the strongest, so a small error could make them change places.", "The Born charges, as means over directions and each element's atoms, are 1.84 for Tl, 2.43 for Al and −1.07 for Br. A line's dipole needn't follow from the mean Born charges, since their principal values run from 1.43 to 2.19 for Tl and from −1.78 to −0.52 for Br.", "The polar mode at 14 cm⁻¹ is so soft that a small error in the forces would move it far.", "The lowest vibration at Γ, at 7 cm⁻¹, is too near zero to tell whether the crystal would distort."]}, "run_times": {"this_property": ["r²SCAN+rVV10 finite-difference Γ-point phonons with their ground state (24 atoms, 12 k-points): 2.4 min on 16 vCPUs (AMD EPYC).", "r²SCAN DFPT permittivity and Born charges with their ground state (24 atoms, 12 k-points, further k-points of its own for the field's response): 25 s on 16 vCPUs (AMD EPYC).", "Together these used 44 vCPU-minutes."]}}